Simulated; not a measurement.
{"formula": "LiLaTl2", "space_group": "Fm-3m", "property": "relaxed structure and formation energy", "method": {"name": "r²SCAN", "program": "our DFT code", "known_error": "On alloys and other crystals with few anions or none in our tests, it missed measured formation enthalpies by 0.05 eV per atom and volumes by 1.5% on average. Its competing phases and elements may have used any of our builds. Put on one zero, their energies agreed within 0.13 meV per atom in nine of ten, but about one magnetic run in fifty ended in another state."}, "notes": ["A learned potential took the relaxation's first steps, and DFT finished it. No distortion of lower symmetry was looked for, except any that an order of spins or orbitals brings, so the crystal may be unstable against one.", "The values with spin–orbit coupling rest on a further run, with no atom moved. All the others leave it out. In our tests on six compounds, our DFT code and VASP differed by 0.01 eV per atom on average in the coupling's effect on the formation energy.", "The hull is built from a list of measured and predicted phases of these elements, in the same method. Most of those were relaxed by a learned potential and then loosely by DFT, which in a few left the potential's cell as it was.", "Without spin–orbit coupling, which lowers free atoms of Tl, Pb, Bi and Po, the cohesive energy is too high.", "The states at the Fermi level are averaged over about 0.1 eV.", "The formation energy is relative to bcc Li, double hcp La and hcp Tl.", "The relaxed crystal is itself among the listed phases, one from the Materials Project."], "values": {"formation_energy_eV_per_atom": -0.437, "energy_above_hull_meV_per_atom": 27, "cohesive_energy_eV_per_atom": 2.86, "band_gap_eV": 0.0, "states_at_fermi_level_per_eV_per_atom": 0.38, "unenhanced_sommerfeld_coefficient_mJ_per_K2_per_mol_of_atoms": 0.9, "density_g_per_cm3": 8.55, "volume_Å3_per_atom": 26.94, "magnetic_order": "none", "formation_energy_with_spin_orbit_eV_per_atom": -0.49, "band_gap_with_spin_orbit_eV": 0.0, "states_at_fermi_level_with_spin_orbit_per_eV_per_atom": 0.24, "dimensions_of_bonding": 3, "is_polar": false, "nearest_neighbours_Å": {"La–Tl": 3.27, "Li–Tl": 3.27}, "neighbours": {"Li": "8 Tl at 3.27 Å and 6 La at 3.78 Å", "La": "8 Tl at 3.27 Å and 6 Li at 3.78 Å", "Tl": "4 Li at 3.27 Å, 4 La at 3.27 Å and 6 Tl at 3.78 Å"}, "lowest_mixture_of_other_formulas": [{"formula": "La3Tl5", "space_group": "Cmcm", "share_of_atoms": 0.667, "formation_energy_eV_per_atom": -0.544, "structure_is_from": "the Materials Project"}, {"formula": "Li3Tl", "space_group": "Fm-3m", "share_of_atoms": 0.333, "formation_energy_eV_per_atom": -0.258, "structure_is_from": "the Materials Project"}], "energy_above_that_mixture_meV_per_atom": 11}, "structure": {"cell": {"a": 7.554}, "sites": [["Li", "4a", 0, 0, 0], ["La", "4b", 0.5, 0.5, 0.5], ["Tl", "8c", 0.25, 0.25, 0.25]], "relaxed_in": "r²SCAN", "before_relaxation": {"source": "a calculated one from the Materials Project", "space_group": "Fm-3m", "cell": {"a": 7.547}, "sites": [["Li", "4a", 0, 0, 0], ["La", "4b", 0.5, 0.5, 0.5], ["Tl", "8c", 0.25, 0.25, 0.25]]}}, "notes_on_the_results": {"notes": ["The crystal lies 27 meV per atom above another structure of this formula, one built by analogy with a form of LiLaGe₂, in space group Pnma. That structure has a formation energy of −0.464 eV per atom and 25.5 Å³ per atom, and is listed with 16 atoms in its primitive cell. On its own mesh of k-points, that structure's gap is zero in r²SCAN.", "No lower state came from starting with parallel or opposed spins."]}, "run_times": {"relaxation_and_ground_state": ["The learned potential PET-MAD, first guess at the structure, which DFT may not use (4 atoms): 8 s on 4 vCPUs (AMD EPYC).", "Our DFT code, r²SCAN single point, 8 runs: from 5 s (4 atoms, 7×7×7 k-mesh, light settings) to 19 s (8 atoms, 256 k-points, spin-polarised, light settings) on 4 vCPUs (Intel Xeon), summing to 72 s.", "Our DFT code, r²SCAN relaxation, 2 runs (4 atoms, 4 steps): 9 s (7×7×7 k-mesh) and 17 s (2,000 k-points) on 4 vCPUs (Intel Xeon).", "Our DFT code, r²SCAN single point with band energies (4 atoms, 432 k-points, bands at 72 k-points): 7 s on 4 vCPUs (Intel Xeon).", "Our DFT code, r²SCAN single point with density of states (4 atoms, 11×11×11 k-mesh): 11 s on 4 vCPUs (Intel Xeon).", "Our DFT code, r²SCAN+SOC single point with density of states (4 atoms, 11×11×11 k-mesh): 7 s on 16 vCPUs (Intel Xeon).", "Together these used 10 vCPU-minutes."]}}